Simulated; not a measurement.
{"formula": "SrHfO3", "space_group": "Pm-3m", "property": "electronic permittivity and Born charges", "method": {"name": "HSE06 perturbation theory, with the ions held, on the structure from r²SCAN", "program": "dft", "known_error": "In our tests of HSE06 on 19 crystals without moments, the electronic permittivity was typically 2% from the measured one, and at worst 35% too low."}, "notes": ["The indices and the reflectance, at normal incidence, hold well below the gap and above the vibrations, and the polarisability is by Clausius and Mossotti's relation.", "Tensors have x along a and y in the plane of a and b, and a Born tensor is that of the atom at its site's listed position, with a row for each direction of the field.", "The structure's stability wasn't tested in HSE06.", "The values leave out spin–orbit coupling.", "The remaining notes are on the crystal's structure and ground state.", "The gap in r²SCAN is typically 20 to 30% too narrow, by our tests."], "caution": "The crystal's structure or ground state is in some doubt; see the notes after the results.", "values": {"electronic_permittivity": 3.87, "refractive_index": 1.97, "principal_refractive_indices": [1.967, 1.967, 1.967], "birefringence": 0.0, "reflectance_below_the_gap": 0.106, "electronic_polarisability_Å3_per_formula_unit": 8.15, "electronic_permittivity_tensor": [[3.87, 0, 0], [0, 3.87, 0], [0, 0, 3.87]], "born_charges_e": [{"site": "Sr", "mean": 2.54}, {"site": "Hf", "mean": 5.66}, {"site": "O", "mean": -2.73, "tensor": [[-4.48, 0, 0], [0, -1.86, 0], [0, 0, -1.86]]}]}, "structure": {"cell": {"a": 4.118}, "sites": [["Sr", "1a", 0, 0, 0], ["Hf", "1b", 0.5, 0.5, 0.5], ["O", "3c", 0, 0.5, 0.5]], "relaxed_in": "r²SCAN", "starting_structure": "a calculated one from the Materials Project"}, "ground_state": {"method": "r²SCAN", "program": "dft", "energy_above_hull_meV_per_atom": 39, "magnetic_order": "none"}, "notes_on_the_results": {"notes": ["The remaining notes are on the crystal's structure and ground state.", "The crystal lies 39 meV per atom above another structure of this formula, one from the Materials Project in space group Pnma."]}, "run_times": {"this_property": ["HSE06 single point (5 atoms, 32 k-points): 6 s on 16 vCPUs (Intel Xeon).", "HSE06 DFPT permittivity and Born charges with their ground state (5 atoms, 32 k-points, 144-point k-mesh for the field's response in a reduced basis, 3×3×3 k-mesh for the exact exchange in that response): 40 s on 16 vCPUs (AMD EPYC).", "Together these used 12 vCPU-minutes."]}}